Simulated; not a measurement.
{"formula": "RbTlAu2I4", "space_group": "I222", "property": "refractive index and optical absorption", "method": {"name": "r²SCAN+rVV10 by independent particles, moved to HSE06's gap, without excitons, local fields, phonons or spin–orbit coupling", "program": "dft", "known_error": "In our tests on 54 crystals with direct gaps over 1.2 eV, it missed the refractive index measured below the gap by 3% on average, while Abbe numbers were about a quarter too high, and absorption near the edge was often only half the measured."}, "notes": ["The onsets share the error of HSE06's gap. In our tests on ten halides of Tl or Pb, HSE06 without spin–orbit coupling missed the measured gap by 0.3 eV on average, either way.", "In our tests on five halides of Tl or Pb, HSE06's gap with the coupling was 0.4 to 1.0 eV narrower than the measured one.", "Coordinates of k are in the reciprocal axes of the conventional cell.", "The remaining notes are on the crystal's structure and ground state.", "In our tests on compounds of Rh, Ir, Pd, Pt or Au with oxygen or a halogen, the gap in r²SCAN+rVV10 was typically 30 to 50% narrower than HSE06's, which may itself be too wide.", "With spin–orbit coupling a gap in r²SCAN+rVV10 is usually too narrow, so it needn't be nearer the real one than the gap without."], "caution": "Some of these results are doubtful; see the notes after them.", "structure": {"cell": {"a": 8.374, "b": 8.588, "c": 8.462}, "sites": [["Rb", "2a", 0, 0, 0], ["Tl", "2c", 0, 0, 0.5], ["Au", "4j", 0, 0.5, 0.1749], ["I", "8k", 0.2189, 0.2915, 0.7804]], "relaxed_in": "r²SCAN+rVV10", "starting_structure": "a calculated one from the Alexandria database"}, "values": {"refractive_index_at_long_wavelengths": 2.27, "electronic_permittivity": 5.13, "refractive_index_at_589_nm": 2.41, "refractive_index_at_589_nm_by_polarisation": {"along a": 2.51, "along b": 2.47, "along c": 2.25}, "birefringence_at_long_wavelengths": 0.228, "birefringence_at_589_nm": 0.263, "abbe_number": 11, "onset_of_direct_absorption_at_1_per_μm_eV": 3.43, "onset_above_band_gap_eV": 0.33, "onset_of_direct_absorption_at_10_per_μm_eV": 3.5, "direct_absorption_at_589_nm_per_μm": 0, "efficiency_of_an_ideal_solar_cell_0.5_μm_thick_by_direct_absorption_percent": 1.4}, "ground_state": {"method": "r²SCAN+rVV10", "program": "dft", "energy_above_hull_meV_per_atom": 44, "magnetic_order": "none"}, "notes_on_the_results": {"notes": ["Every transition is moved up by 0.58 eV, which makes the least direct gap 3.43 eV, as in HSE06. The band gap in HSE06 is 3.11 eV, and without phonons nothing is absorbed between the two.", "The transition across r²SCAN+rVV10's least direct gap, at a point near k = (0.01, 0.48, 0), is allowed: its Kane energy 2|p|²/m is 1.28 eV, as a mean over polarisations (1.8 along a, 0.01 along b and 2.0 along c).", "Up to 10 eV, the mean ε₂, smoothed by 0.1 eV, has a peak of 9.0 at 4.7 eV.", "Sunlight (AM1.5G) offers 1.3 mA/cm² above the band gap of 3.11 eV, of which a film 500 nm thick on a mirror, with no reflection at its front, absorbs 0.5 by direct transitions. With only the radiative loss of a perfect absorber with that gap, a film's efficiency would be 1.4%. With so indirect a gap a real film also absorbs with a phonon's help, as silicon does, and could be far more efficient.", "Spin–orbit coupling, which is left out, narrows the least direct gap by 0.67 eV, and may move the onsets by as much. A solar cell's efficiency could be far from this one."]}, "run_times": {"this_property": ["HSE06 single point with band energies (8 atoms, 3×3×3 k-mesh, bands at 8 k-points): 23 s on 16 vCPUs (Intel Xeon).", "r²SCAN+rVV10 single point with independent-particle optics (8 atoms, 4×4×4 k-mesh, 116 bands, k·p interpolation between the k-points): 66 s on 4 vCPUs (Intel Xeon).", "r²SCAN+rVV10 single point with independent-particle optics (8 atoms, 4×4×4 k-mesh, 1 k-point for the optics, 21 empty bands): 41 s on 4 vCPUs (Intel Xeon).", "Together these used 13 vCPU-minutes."]}}